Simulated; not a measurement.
{"formula": "FeTa2S6", "space_group": "Cm", "property": "phonon spectrum", "method": {"name": "harmonic phonons by finite displacements in r²SCAN+rVV10", "program": "The DFT code for the forces and phonopy 4.13 for the interpolation, with our own scripts for the force constants and sums", "known_error": "In our tests of r²SCAN on insulators without moments, the highest optical frequency at Γ, without any longitudinal shift, was typically 1.3% from the measured one (91 crystals) and the entropy at 298 K 1.2% (62), with nine in ten within about 6 and 4%, but one soft polar mode was 30% too low."}, "notes": ["The force constants are from frozen waves at 6 distinct wavevectors, on a superlattice that is at least 11 Å across.", "The LO–TO splitting is from Born charges and ε∞ found by perturbation theory with r²SCAN.", "The sums over the modes are given whether or not the crystal survives to each temperature, and leave out anharmonicity and thermal expansion.", "An instability between the calculated wavevectors could be missed, as could a weak one to a uniform strain.", "The Debye temperature is that of a Debye spectrum with the same mean frequency, and can lie far from the usual one, which rests on the sound waves.", "The dispersion's lines are in the reciprocal axes of the conventional cell, and run from Γ up to the wave that doubles the primitive cell. A point with * is interpolated, which is least sure for the lowest branches, and can make a real mode imaginary. At ζ = 0 the longitudinal modes have their shift for that direction.", "Wavevectors q are in the reciprocal axes of the conventional cell. After ≡ comes the shortest equivalent one.", "The values leave out spin–orbit coupling.", "The remaining notes are on the crystal's structure and ground state.", "The gap in r²SCAN+rVV10 is typically 20 to 30% too narrow, by our tests."], "caution": "Some of these results are doubtful; see the notes after them.", "values": {"has_imaginary_modes": false, "highest_frequency_cm-1": 414, "optical_frequencies_at_gamma_cm-1": [108, 152, 153, 181, 181, 197, 241, 243, 299, 303, 303, 310, 334, 334, 337, 338, 340, 343, 343, 347, 393, 396, 404, 414], "frequencies_at_zone_boundary_cm-1": {"q = (0, 0, 1/2)": [22, 25, 47, 108, 152, 153, 180, 182, 198, 240, 241, 298, 300, 303, 310, 334, 334, 336, 338, 340, 343, 344, 352, 394, 396, 406, 409], "q = (1/2, 1/2, 1/2)": [73, 88, 91, 113, 132, 150, 165, 179, 186, 262, 265, 275, 306, 312, 313, 319, 326, 329, 335, 349, 351, 351, 360, 379, 396, 400, 405], "q = (1, 0, 1/2) ≡ (0, 1, 1/2)": [73, 87, 91, 112, 133, 149, 163, 180, 185, 262, 265, 276, 306, 311, 313, 320, 325, 327, 337, 348, 350, 354, 360, 381, 397, 401, 403], "q = (1/2, 1/2, 0)": [74, 86, 90, 112, 131, 152, 165, 181, 185, 261, 265, 278, 305, 311, 313, 319, 325, 326, 336, 347, 351, 352, 359, 377, 399, 400, 409], "q = (1, 0, 0) ≡ (0, 1, 0)": [74, 87, 90, 114, 131, 152, 165, 179, 187, 263, 265, 275, 305, 311, 312, 318, 325, 330, 336, 348, 350, 351, 359, 376, 396, 401, 411]}, "dispersion_cm-1": {"(ζ, 0, 0)": {"ζ = 0": [0, 0, 0, 108, 152, 153, 181, 195, 198, 241, 243, 299, 303, 303, 310, 334, 337, 338, 339, 341, 343, 345, 347, 394, 396, 404, 414], "ζ = 1/2*": [67, 76, 96, 119, 127, 157, 163, 181, 186, 257, 267, 276, 306, 307, 316, 317, 333, 334, 335, 342, 348, 351, 356, 379, 399, 400, 410], "ζ = 1": [74, 87, 90, 114, 131, 152, 165, 179, 187, 263, 265, 275, 305, 311, 312, 318, 325, 330, 336, 348, 350, 351, 359, 376, 396, 401, 411]}, "(0, ζ, 0)": {"ζ = 0": [0, 0, 0, 108, 152, 153, 181, 197, 197, 241, 243, 299, 303, 303, 310, 334, 336, 338, 340, 341, 343, 345, 347, 393, 396, 404, 414], "ζ = 1/2*": [37, 61, 90, 102, 141, 150, 178, 182, 192, 250, 257, 286, 306, 309, 311, 319, 332, 334, 338, 341, 348, 349, 354, 393, 394, 398, 412], "ζ = 1": [74, 87, 90, 114, 131, 152, 165, 179, 187, 263, 265, 275, 305, 311, 312, 318, 325, 330, 336, 348, 350, 351, 359, 376, 396, 401, 411]}, "(0, 0, ζ)": {"ζ = 0": [0, 0, 0, 108, 152, 153, 181, 181, 199, 241, 243, 299, 303, 303, 310, 334, 334, 337, 338, 340, 343, 343, 350, 393, 396, 404, 414], "ζ = 1/4*": [16, 18, 33, 108, 152, 152, 181, 181, 199, 240, 242, 299, 302, 303, 310, 334, 334, 337, 337, 339, 344, 344, 351, 395, 395, 405, 412], "ζ = 1/2": [22, 25, 47, 108, 152, 153, 180, 182, 198, 240, 241, 298, 300, 303, 310, 334, 334, 336, 338, 340, 343, 344, 352, 394, 396, 406, 409]}}, "density_of_states": {"bin_width_cm-1": 25, "percent_of_modes": [0, 2, 3, 6, 4, 4, 6, 9, 0, 1, 7, 3, 15, 20, 7, 10, 5]}, "mean_frequency_cm-1": 266, "mean_frequency_by_element_cm-1": {"Fe": 265, "Ta": 153, "S": 304}, "debye_temperature_of_the_mean_frequency_K": 510, "widest_gap_cm-1": 41, "branch_groups": [{"branches": 9, "range_cm-1": [0, 199], "kinetic_energy_percent": {"Ta": 55, "S": 29, "Fe": 16}}, {"branches": 14, "range_cm-1": [240, 360], "kinetic_energy_percent": {"S": 86}}, {"branches": 4, "range_cm-1": [373, 414], "kinetic_energy_percent": {"S": 83, "Fe": 10}}], "zero_point_energy_meV_per_atom": 49.5, "vibrational_free_energy_meV_per_atom": {"50 K": 49, "100 K": 47, "200 K": 36, "298 K": 16, "600 K": -86, "1000 K": -279}, "vibrational_entropy_J_per_K_mol_atoms": {"50 K": 1.8, "100 K": 6.1, "200 K": 15.8, "298 K": 23.7, "600 K": 39.8, "1000 K": 52.2}, "isochoric_heat_capacity_J_per_K_mol_atoms": {"50 K": 3.5, "100 K": 9.6, "200 K": 18.2, "298 K": 21.4, "600 K": 24.0, "1000 K": 24.6}, "isochoric_specific_heat_at_298_K_J_per_g_K": 0.316, "mean_on_site_force_constant_N_per_m": {"Fe": 262, "Ta": 352, "S": 187}, "rms_displacement_along_one_axis_at_298_K_Å": {"Fe": 0.075, "Ta": 0.076, "S": 0.084}, "rms_displacement_along_one_axis_at_0_K_Å": {"Fe": 0.038, "Ta": 0.03, "S": 0.046}, "rms_displacement_by_axis_at_298_K_Å": {"Fe": {"a": 0.067, "b": 0.069, "c": 0.085}, "Ta": {"a": 0.064, "b": 0.065, "c": 0.093}, "S": {"a": 0.078, "b": 0.079, "c": 0.092}}}, "structure": {"cell": {"a": 5.59, "b": 9.678, "c": 6.384, "beta": 106.78}, "sites": [["Fe", "2a", 0, 0, 0], ["Ta", "4b", -0.0003, 0.3333, 0.0004], ["S", "2a", 0.6031, 0, 0.7535], ["S", "2a", 0.7646, 0, 0.2456], ["S", "4b", 0.0765, 0.1582, 0.754], ["S", "4b", 0.2392, 0.1582, 0.2468]], "relaxed_in": "r²SCAN+rVV10", "starting_structure": "a calculated one, made by putting other elements into a structure from the Materials Project or the Crystallography Open Database and relaxing it with the learned potential PET-OMat"}, "ground_state": {"method": "r²SCAN+rVV10", "program": "dft", "energy_above_hull_meV_per_atom": 42, "magnetic_order": "none"}, "notes_on_the_results": {"notes": ["The optical frequencies at Γ are without the shift of the longitudinal modes, which takes none above the highest.", "The zone's boundary is listed only where a wave doubles the cell. The softest mode there has 60% of its kinetic energy on Ta and 31% on S, and moves the atoms mostly along b.", "The displacements are rough, since they rest on long waves that slide layers, chains or molecules past one another."]}, "run_times": {"this_property": ["r²SCAN+rVV10 single point (9 atoms, 192 k-points): 24 s on 4 vCPUs (AMD EPYC).", "r²SCAN+rVV10 single point, 129 runs: from 7 s (9 atoms, 192 k-points) to 24 s (18 atoms, 96 k-points) on 16 vCPUs, summing to 31 min.", "r²SCAN DFPT permittivity and Born charges with their ground state (9 atoms, 180 k-points, further k-points of its own for the field's response): 31 s on 16 vCPUs (AMD EPYC).", "phonopy, phonon spectrum and thermal properties from given force constants (9 atoms): 3 s on 4 vCPUs (AMD EPYC).", "phonopy, phonon density of states from given force constants (9 atoms): 2 s on 4 vCPUs (AMD EPYC).", "phonopy, phonon dispersion from given force constants (9 atoms): 2 s on 4 vCPUs (AMD EPYC).", "Together these used 8.6 vCPU-hours."]}}